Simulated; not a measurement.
{"material": "amorphous P₀.₆Hf₀.₄O₁.₆₇N₀.₄₂ on GaN", "family": "amorphous insulators on GaN and silicon carbide", "design": {"channel": "GaN", "host": "P", "guest": "Hf", "share": 0.4, "nitrogen": 0.2}, "what": "one cell of amorphous P₀.₆Hf₀.₄O₁.₆₇N₀.₄₂", "formula": "Hf14N15O58P21", "method": "Quenched from the melt with the learned potential PET-MAD, which also gave the vibrations, and relaxed with its cell in r²SCAN (our DFT code). The gap with vibrations is from one snapshot, so its difference from the gap at rest is noisy. A gap is at Γ. It passes over one filled level for every 20 anions, and up to as many empty ones that are spread over fewer than ten atoms. The optical permittivity is from r²SCAN in VASP.", "check_against_measurements": {"summary": "Barriers for holes were compared with 18 photoemission values from three groups, mostly of simple oxides on GaN. A change of insulator within one group's values was 0.63 eV off, against 1.03 eV for predicting no change, but among the metal oxides alone it was hardly better than predicting no change. Barriers for electrons failed the same check (1.6 eV off, no better than no change), and oxynitrides, the interface's own dipole and the other properties are unchecked.", "properties": {"barrier for holes": {"bar": "missed, with an error in a change of 0.63 eV, where 0.5 was allowed and predicting no change gives 1.03", "least_change_taken_as_resolved": "0.65 eV"}}, "failed": {"barrier for electrons": "an error in a change of 1.63 eV, against a bar of 0.50 and 1.60 for predicting no change"}}, "known_limit": "Against 12 measured cases on GaN and SiC, ten of this method's conduction edges were within about 0.8 eV, as often high as low. MgO's was about 3 eV too low, and that of an oxide of Al and Ti 1.5 eV too high. So a change in the barrier for electrons between insulators was no better than predicting none.", "caveats": ["By our own rule, a cell is partly crystallised if its cations' strongest Bragg peak is over half a perfect crystal's. Glassy ones have 0.15 to 0.4 of it, and some lie between.", "The hybrid's gaps of these glasses can miss those of real films by about 2 eV either way. Silica's is 9.9 eV against a measured 8.9 (Afanas'ev and Stesmans, 2000), and MgO's barriers on GaN are 2.3 eV for holes and 0.1 for electrons, against a measured 1.2 and 2.8 (Supardan and colleagues, 2019)."], "quench_ps": 14.1, "partly_crystallised": false, "density_g_cm3": 4.19, "optical_permittivity_zz": 2.76, "gap_ev": {"r2scan": 4.66, "hse06": 5.74, "dielectric_dependent_pbe0": 7.575, "dielectric_dependent_pbe0_with_vibrations": 6.877}, "cations": {"Hf": {"anions_around": 6.071, "median_bond_angstrom": 2.093}, "P": {"anions_around": 4.0, "median_bond_angstrom": 1.564}}, "largest_force_left_ev_angstrom": 0.069, "structure_from_learned_potential": {"lattice_angstrom": [[11.945, 0.0, 0.0], [0.0, 11.945, 0.0], [0.0, 0.0, 11.945]], "sites_fractional": [["O", 0.6444, 0.2277, 0.9232], ["O", 0.6773, 0.7286, 0.7346], ["O", 0.0864, 0.2609, 0.4741], ["O", 0.4948, 0.2445, 0.0746], ["N", 0.3701, 0.7154, 0.4064], ["O", 0.1597, 0.3217, 0.1414], ["O", 0.7421, 0.5497, 0.2915], ["P", 0.107, 0.6811, 0.7275], ["P", 0.581, 0.7572, 0.8156], ["O", 0.641, 0.9375, 0.1941], ["P", 0.1855, 0.0322, 0.7241], ["O", 0.2916, 0.5044, 0.8928], ["N", 0.4348, 0.911, 0.1206], ["P", 0.954, 0.6624, 0.9908], ["P", 0.1749, 0.2111, 0.8998], ["O", 0.4019, 0.1521, 0.6396], ["Hf", 0.3349, 0.0867, 0.4889], ["O", 0.3585, 0.4472, 0.0813], ["N", 0.8496, 0.7152, 0.9182], ["O", 0.5258, 0.87, 0.7819], ["Hf", 0.0219, 0.4214, 0.1383], ["Hf", 0.0454, 0.8089, 0.4531], ["P", 0.6094, 0.1949, 0.035], ["O", 0.5719, 0.0575, 0.0345], ["N", 0.8171, 0.4833, 0.4807], ["N", 0.1027, 0.1341, 0.9754], ["P", 0.7288, 0.4573, 0.3787], ["O", 0.3439, 0.7994, 0.603], ["O", 0.0748, 0.6865, 0.9568], ["N", 0.0129, 0.5019, 0.5271], ["Hf", 0.0292, 0.1039, 0.4691], ["O", 0.953, 0.1132, 0.6326], ["O", 0.0138, 0.7584, 0.7606], ["O", 0.5495, 0.2762, 0.2901], ["P", 0.5335, 0.9905, 0.1388], ["N", 0.8562, 0.9261, 0.7193], ["Hf", 0.8431, 0.7646, 0.7439], ["N", 0.1099, 0.6847, 0.5898], ["O", 0.7443, 0.6613, 0.0975], ["Hf", 0.8548, 0.661, 0.2335], ["N", 0.6275, 0.7574, 0.94], ["O", 0.0135, 0.8988, 0.311], ["O", 0.1608, 0.5144, 0.0591], ["P", 0.9014, 0.5819, 0.5142], ["P", 0.3869, 0.2777, 0.6174], ["Hf", 0.1579, 0.2384, 0.2946], ["Hf", 0.1404, 0.6725, 0.1277], ["O", 0.256, 0.6322, 0.243], ["O", 0.0841, 0.5586, 0.7643], ["O", 0.3892, 0.9303, 0.4532], ["P", 0.1347, 0.5621, 0.5377], ["N", 0.0101, 0.1192, 0.2822], ["P", 0.7405, 0.7445, 0.0008], ["P", 0.9543, 0.9876, 0.6628], ["O", 0.7729, 0.8652, 0.0551], ["O", 0.9242, 0.6725, 0.4196], ["O", 0.3244, 0.3342, 0.713], ["O", 0.2566, 0.9875, 0.0122], ["O", 0.9355, 0.5375, 0.0164], ["O", 0.3251, 0.2808, 0.2834], ["O", 0.6851, 0.1219, 0.3383], ["O", 0.4876, 0.3452, 0.578], ["P", 0.3099, 0.6091, 0.3574], ["Hf", 0.336, 0.2854, 0.1118], ["O", 0.9573, 0.7311, 0.105], ["O", 0.181, 0.5891, 0.4196], ["O", 0.4793, 0.6777, 0.8005], ["O", 0.2202, 0.7133, 0.7749], ["O", 0.243, 0.8109, 0.1192], ["O", 0.1939, 0.057, 0.599], ["O", 0.7887, 0.3506, 0.3324], ["Hf", 0.2064, 0.4395, 0.7726], ["P", 0.2907, 0.5419, 0.0207], ["O", 0.205, 0.8431, 0.4469], ["O", 0.2281, 0.1271, 0.1573], ["O", 0.886, 0.1939, 0.4281], ["O", 0.2151, 0.4888, 0.6031], ["O", 0.2893, 0.2416, 0.9483], ["O", 0.696, 0.1966, 0.1298], ["O", 0.2755, 0.9572, 0.7668], ["P", 0.1572, 0.0582, 0.0706], ["O", 0.0378, 0.3717, 0.3053], ["N", 0.3752, 0.4992, 0.3688], ["P", 0.5652, 0.1548, 0.3237], ["N", 0.8543, 0.0093, 0.1959], ["P", 0.7715, 0.9012, 0.185], ["O", 0.0186, 0.5774, 0.221], ["O", 0.3539, 0.8216, 0.9423], ["O", 0.2002, 0.098, 0.3931], ["O", 0.9083, 0.3002, 0.1449], ["O", 0.4889, 0.1388, 0.426], ["P", 0.3299, 0.8175, 0.4765], ["Hf", 0.8301, 0.1908, 0.2446], ["P", 0.3263, 0.879, 0.0513], ["Hf", 0.9451, 0.3512, 0.4383], ["O", 0.0677, 0.9822, 0.7482], ["Hf", 0.3648, 0.8062, 0.7717], ["N", 0.7957, 0.8093, 0.2716], ["O", 0.1958, 0.1491, 0.7815], ["O", 0.5007, 0.0774, 0.2335], ["O", 0.3184, 0.2728, 0.5032], ["O", 0.1192, 0.3199, 0.8558], ["O", 0.8674, 0.6493, 0.6168], ["Hf", 0.4486, 0.3601, 0.404], ["O", 0.6109, 0.4411, 0.4158], ["P", 0.9916, 0.998, 0.2251], ["N", 0.0695, 0.9747, 0.121], ["N", 0.9957, 0.9335, 0.5448]]}, "structure_after_r2scan": {"lattice_angstrom": [[11.254, -0.205, -0.211], [-0.205, 12.502, 0.127], [-0.211, 0.127, 12.085]], "sites_fractional": [["O", 0.5819, 0.2032, 0.9039], ["O", 0.6609, 0.6573, 0.781], ["O", 0.0871, 0.2494, 0.4759], ["O", 0.4556, 0.2231, 0.0741], ["N", 0.3518, 0.7185, 0.4494], ["O", 0.1659, 0.4137, 0.088], ["O", 0.8007, 0.5215, 0.2468], ["P", 0.1122, 0.6394, 0.7435], ["P", 0.5735, 0.7002, 0.8611], ["O", 0.6558, 0.9244, 0.1971], ["P", 0.1831, 0.0341, 0.7109], ["O", 0.3384, 0.5009, 0.8581], ["N", 0.4397, 0.8935, 0.1285], ["P", 0.9592, 0.6631, 0.0057], ["P", 0.152, 0.2103, 0.8801], ["O", 0.4183, 0.157, 0.6223], ["Hf", 0.3429, 0.0783, 0.4851], ["O", 0.424, 0.4521, 0.0441], ["N", 0.8536, 0.7194, 0.9311], ["O", 0.4717, 0.7495, 0.7926], ["Hf", 0.0125, 0.439, 0.1494], ["Hf", 0.9793, 0.8389, 0.4182], ["P", 0.5687, 0.1837, 0.0217], ["O", 0.5659, 0.0494, 0.0435], ["N", 0.7942, 0.4805, 0.4552], ["N", 0.0992, 0.1301, 0.967], ["P", 0.7409, 0.4504, 0.3349], ["O", 0.2822, 0.8173, 0.6175], ["O", 0.0843, 0.6411, 0.9724], ["N", 0.9962, 0.4967, 0.5244], ["Hf", 0.9888, 0.1062, 0.498], ["O", 0.9353, 0.0783, 0.662], ["O", 0.9941, 0.686, 0.7705], ["O", 0.5247, 0.2438, 0.3077], ["P", 0.5396, 0.9795, 0.1479], ["N", 0.8497, 0.8807, 0.7365], ["Hf", 0.829, 0.7252, 0.7496], ["N", 0.1309, 0.6481, 0.615], ["O", 0.7418, 0.6958, 0.1162], ["Hf", 0.8852, 0.6655, 0.2244], ["N", 0.632, 0.7836, 0.9441], ["O", 0.007, 0.9911, 0.3558], ["O", 0.3215, 0.6256, 0.0222], ["P", 0.8834, 0.5746, 0.5007], ["P", 0.4077, 0.2761, 0.5941], ["Hf", 0.1697, 0.2504, 0.3245], ["Hf", 0.1876, 0.6676, 0.1257], ["O", 0.2822, 0.6399, 0.2627], ["O", 0.1129, 0.524, 0.7888], ["O", 0.3407, 0.923, 0.459], ["P", 0.1324, 0.5427, 0.5474], ["N", 0.9945, 0.1744, 0.2786], ["P", 0.7513, 0.7653, 0.0113], ["P", 0.9375, 0.9546, 0.6726], ["O", 0.798, 0.8802, 0.0576], ["O", 0.9128, 0.6652, 0.4076], ["O", 0.3513, 0.3274, 0.6915], ["O", 0.2738, 0.0202, 0.0544], ["O", 0.906, 0.5576, 0.0561], ["O", 0.317, 0.3372, 0.2626], ["O", 0.7011, 0.1267, 0.3245], ["O", 0.5157, 0.339, 0.551], ["P", 0.3135, 0.613, 0.3872], ["Hf", 0.3183, 0.3236, 0.0957], ["O", 0.9848, 0.7441, 0.1025], ["O", 0.1802, 0.5704, 0.43], ["O", 0.5173, 0.6005, 0.9303], ["O", 0.2089, 0.7079, 0.8057], ["O", 0.2245, 0.8253, 0.1126], ["O", 0.1759, 0.0636, 0.5864], ["O", 0.7945, 0.3365, 0.3211], ["Hf", 0.2239, 0.4042, 0.7698], ["P", 0.395, 0.5445, 0.9652], ["O", 0.1508, 0.8149, 0.4389], ["O", 0.2109, 0.1891, 0.1443], ["O", 0.8683, 0.2104, 0.4938], ["O", 0.1993, 0.451, 0.6048], ["O", 0.2661, 0.2762, 0.9186], ["O", 0.6743, 0.213, 0.1021], ["O", 0.2991, 0.9853, 0.7463], ["P", 0.1593, 0.0885, 0.0809], ["O", 0.0459, 0.3811, 0.3074], ["N", 0.3953, 0.5179, 0.405], ["P", 0.569, 0.1342, 0.3324], ["N", 0.8551, 0.0337, 0.1903], ["P", 0.7986, 0.9148, 0.1852], ["O", 0.0518, 0.5928, 0.2174], ["O", 0.3281, 0.8704, 0.9391], ["O", 0.234, 0.1109, 0.3643], ["O", 0.8993, 0.3214, 0.1175], ["O", 0.515, 0.0864, 0.4365], ["P", 0.2815, 0.8138, 0.4897], ["Hf", 0.8158, 0.2121, 0.2052], ["P", 0.3186, 0.8998, 0.0599], ["Hf", 0.9432, 0.3468, 0.4412], ["O", 0.0797, 0.9518, 0.7383], ["Hf", 0.3215, 0.825, 0.7786], ["N", 0.8555, 0.8305, 0.2703], ["O", 0.1814, 0.1415, 0.7726], ["O", 0.5054, 0.0574, 0.2391], ["O", 0.3287, 0.2709, 0.4807], ["O", 0.0841, 0.2993, 0.8177], ["O", 0.8405, 0.638, 0.5971], ["Hf", 0.4541, 0.3786, 0.3862], ["O", 0.6089, 0.4462, 0.3207], ["P", 0.992, 0.0532, 0.2402], ["N", 0.0838, 0.0132, 0.157], ["N", 0.9517, 0.9233, 0.5462]]}, "run_times": ["r²SCAN and HSE06 on the channel's crystal in our DFT code (4 atoms): 11 s on 16 vCPUs (Intel Xeon).", "melt, quench and vibrations of the glass with PET-MAD, 6 runs (108 atoms): 2,049 to 2,199 s each on 4 vCPUs (AMD EPYC).", "r²SCAN relaxation of the glass in our DFT code, 5 runs (108 atoms): 284 to 940 s each on 16 vCPUs (Intel Xeon).", "levels of the glass in our DFT code, once with HSE06 and twice with dielectric-dependent PBE0, 5 runs (108 atoms): 391 to 708 s each on 16 vCPUs (AMD EPYC, Intel Xeon).", "r²SCAN relaxation of the glass in our DFT code, with no result: 1,705 s on 16 vCPUs (Intel Xeon).", "melt and quench of the insulator on the channel with PET-MAD, 10 runs (290 atoms): 586 to 1,503 s each on 16 vCPUs (AMD EPYC, Intel Xeon).", "r²SCAN relaxation of the stack in our DFT code, 10 runs (380 atoms): 399 to 1,346 s each on 16 vCPUs (AMD EPYC, Intel Xeon)."]}